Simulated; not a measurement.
{"material": "Ta(110) on BaO-ended BaTiO₃(001) (cubic perovskite structure)", "family": "metal films on oxides and halides", "design": {"metal": "Ta(110)", "substrate": "BaTiO3(001):BaO"}, "interface": "Ta(110) on BaO-ended BaTiO₃(001) (cubic perovskite structure)", "metal_structure": "bcc", "model": "A clean film on a clean face, at 0 K. It is strained to a common cell with at least six of its atoms to a layer, and never to a smaller one or a multiple of that, even where the two lattices match, so it usually meets the face at many different sites. The work of adhesion is the work to part them, or twice the metal's surface energy if that is less. The contact angle follows from it by the Young–Dupré equation.", "method": "r²SCAN+rVV10 with PAW at 450 eV, in the DFT code. The learned potential PET-MAD searched for the face's reconstruction and the film's placing, and DFT relaxed the lowest that it found, with the ceramic's lower half held and the film's outer layers rigid. There is no dipole correction. Each material's crystal and surface energy, and an insulator's band edges, were calculated once beforehand, and aren't among this design's timed runs.", "check_against_measurements": {"summary": "The work of adhesion was compared with published wetting, mostly read at second hand (Harding 1970, Ogino 1973, Li 1992, Gladkikh 2015, and others). Nearly all is of liquid drops, whose works were divided by 0.78, the median ratio of the liquids' measured tensions to the calculated surface energies. On 46 pairs, changes were 0.73 J/m² off, against 0.84 for predicting none, but changes of substrate alone were no better than predicting none, and Fe, Co and Ni on silica came out about 1 J/m² too low. So the least change is supported only for a change of metal. A single contact angle, fitted to all pairs, does better, at 0.60. Pairs that reacted in the laboratory were left out, though some are allowed here, such as Ti on MgO. The angle was not scored, and the height and the barrier are unchecked. Three pairs that were found later, on Y₂O₃ and BaTiO₃, were missed by 0.4 to 0.6 J/m², and leave those figures nearly as they are. Only 16 of the listed crystals were compared, so the rest are unchecked, as are films of Sb, Bi and compounds.", "properties": {"work of adhesion": {"bar": "missed, with an error in a change of 0.73 J/m² where at most 0.45 was allowed, and 73% of signs right where 80% were needed", "least_change_taken_as_resolved": "0.8 J/m²"}}, "failed": {"a work of adhesion's change between two substrates": "an error in a change of 0.68 J/m², against a bar of 0.45 and 0.60 for predicting no change"}}, "warnings": ["A barrier below about 1 eV may be no barrier at all, since r²SCAN's Fermi level stops near its own conduction edge, which lies up to 0.8 eV below HSE06's.", "There is no Hubbard U, and no spin unless the metal is a magnet, so electrons that pass to the oxide's cations are poorly described."], "caution": "Some of these results are doubtful; see the notes after them.", "work_of_adhesion_J_per_m2": 1.29, "work_to_part_J_per_m2": 1.29, "work_to_part_before_sides_relax_J_per_m2": 4.17, "work_to_part_by_PET_MAD_J_per_m2": 1.03, "contact_angle_degrees": 123, "metal_surface_energy_J_per_m2": 2.86, "ceramic_surface_energy_mean_of_both_faces_J_per_m2": 1.28, "first_layer_above_highest_ceramic_atom_angstrom": 2.24, "first_layer_to_nearest_ceramic_atom": {"Ta–Ba": {"least_angstrom": 3.17, "mean_angstrom": 3.39}, "Ta–O": {"least_angstrom": 1.94, "mean_angstrom": 2.79}, "Ta–Ti": {"least_angstrom": 4.52, "mean_angstrom": 5.17}}, "in_the_top_angstrom_of_a_cell_of_the_bare_face": "1 O and 1 Ba", "area_angstrom2": 47.6, "film_principal_strains": [0.0466, -0.0133], "angle_as_laid_between_film_shortest_in_plane_bond_and_face_shortest_repeat_degrees": 26.6, "k_mesh": [5, 3, 1], "electron_barrier_with_HSE06_edges_eV": -0.2, "ceramic_HSE06_gap_on_its_mesh_eV": 3.25, "barrier_range_over_the_middle_atoms_eV": 1.29, "barrier_definition": "The bulk's HSE06 conduction edge, lined up on the electrostatic potential at the slab's middle atoms, less the slab's r²SCAN+rVV10 Fermi level. The range is the span of those atoms' line-ups. That span is between single sites of a thin, relaxed slab, and isn't the mean's error. In 173 test designs the innermost atoms alone moved the mean by at most about 0.25 eV.", "bulk_HSE06_and_r2SCAN_edges_seconds_on_16_CPUs": 14, "structure_relaxed_by_PET_MAD": {"cell_angstrom": [[3.982, 3.982, 0.0], [-7.965, 3.982, 0.0], [0.0, 0.0, 30.861]], "elements": ["Ba", "Ba", "Ba", "O", "O", "O", "Ti", "Ti", "Ti", "O", "O", "O", "O", "O", "O", "Ba", "Ba", "Ba", "O", "O", "O", "Ti", "Ti", "Ti", "O", "O", "O", "O", "O", "O", "Ba", "Ba", "Ba", "O", "O", "O", "Ti", "Ti", "Ti", "O", "O", "O", "O", "O", "O", "Ta", "Ta", "Ta", "Ta", "Ta", "Ta", "Ta", "Ta", "Ta", "Ta", "Ta", "Ta", "Ta", "Ta", "Ta", "Ta", "Ta", "Ta", "Ta", "Ta", "Ta", "Ta", "Ta", "Ta"], "positions_angstrom": [[-3.894, 4.059, 15.458], [-3.981, 7.969, 15.502], [-0.078, 3.908, 15.452], [-2.197, 1.774, 16.06], [-1.786, 6.182, 16.047], [1.993, 1.994, 15.999], [-2.02, 1.954, 13.43], [-1.963, 6.011, 13.436], [-5.973, 5.973, 13.468], [-3.978, 1.992, 13.602], [-3.96, 6.014, 13.626], [-0.015, 1.954, 13.623], [-1.988, 3.983, 13.61], [-5.936, 3.994, 13.617], [1.963, 3.975, 13.615], [-3.976, 3.996, 11.472], [0.001, 0.0, 11.476], [-0.007, 3.97, 11.471], [-1.996, 1.982, 11.578], [-1.985, 5.984, 11.582], [1.993, 1.992, 11.596], [-1.991, 1.991, 9.522], [-1.991, 5.974, 9.522], [1.991, 1.991, 9.522], [-3.982, 1.991, 9.522], [-3.982, 5.974, 9.522], [-0.0, 1.991, 9.522], [-1.991, 3.982, 9.522], [-5.974, 3.982, 9.522], [1.991, 3.982, 9.522], [-3.973, 3.991, 7.445], [-7.955, 3.991, 7.445], [0.009, 3.991, 7.445], [-2.004, 1.978, 7.501], [-2.004, 5.961, 7.501], [-5.986, 5.961, 7.501], [-1.915, 2.065, 5.63], [-1.915, 6.048, 5.63], [-5.898, 6.048, 5.63], [-0.102, 5.91, 5.5], [-4.084, 5.91, 5.5], [-0.102, 1.928, 5.5], [-2.054, 3.88, 5.5], [-6.037, 3.88, 5.5], [1.928, 3.88, 5.5], [-6.417, 9.577, 17.979], [-3.977, 7.96, 18.664], [-9.515, 10.321, 17.97], [-4.467, 11.46, 18.652], [-1.991, 9.958, 17.967], [-7.487, 12.426, 18.653], [-6.924, 10.92, 20.742], [-4.288, 9.657, 20.709], [-1.684, 8.259, 20.624], [-9.008, 8.987, 20.738], [-6.282, 7.662, 20.624], [-3.683, 6.265, 20.711], [-6.642, 9.287, 23.031], [-3.987, 7.96, 23.031], [-9.297, 10.614, 23.031], [-4.651, 11.278, 23.031], [-1.996, 9.951, 23.031], [-7.306, 12.606, 23.031], [-6.974, 10.946, 25.362], [-4.319, 9.619, 25.362], [-1.664, 8.291, 25.362], [-8.965, 8.955, 25.362], [-6.31, 7.628, 25.362], [-3.655, 6.3, 25.362]]}, "structure_relaxed_by_DFT": {"cell_angstrom": [[3.982, 3.982, 0.0], [-7.965, 3.982, 0.0], [0.0, 0.0, 30.861]], "elements": ["Ba", "Ba", "Ba", "O", "O", "O", "Ti", "Ti", "Ti", "O", "O", "O", "O", "O", "O", "Ba", "Ba", "Ba", "O", "O", "O", "Ti", "Ti", "Ti", "O", "O", "O", "O", "O", "O", "Ba", "Ba", "Ba", "O", "O", "O", "Ti", "Ti", "Ti", "O", "O", "O", "O", "O", "O", "Ta", "Ta", "Ta", "Ta", "Ta", "Ta", "Ta", "Ta", "Ta", "Ta", "Ta", "Ta", "Ta", "Ta", "Ta", "Ta", "Ta", "Ta", "Ta", "Ta", "Ta", "Ta", "Ta", "Ta"], "positions_angstrom": [[-3.898, 4.06, 15.458], [-3.982, 7.965, 15.512], [-0.089, 3.905, 15.46], [-2.206, 1.784, 16.083], [-1.776, 6.18, 16.083], [1.992, 1.991, 16.025], [-2.019, 1.955, 13.426], [-1.964, 6.01, 13.425], [-5.974, 5.974, 13.448], [-3.984, 1.99, 13.596], [-3.966, 6.013, 13.62], [-0.018, 1.951, 13.621], [-1.992, 3.982, 13.605], [-5.942, 3.993, 13.612], [1.958, 3.971, 13.613], [-3.975, 3.994, 11.469], [-0.0, 0.0, 11.473], [-0.008, 3.971, 11.469], [-1.997, 1.98, 11.58], [-1.986, 5.985, 11.579], [1.991, 1.992, 11.591], [-1.991, 1.991, 9.522], [-1.991, 5.974, 9.522], [1.991, 1.991, 9.522], [-3.982, 1.991, 9.522], [-3.982, 5.974, 9.522], [0.0, 1.991, 9.522], [-1.991, 3.982, 9.522], [-5.974, 3.982, 9.522], [1.991, 3.982, 9.522], [-3.973, 3.991, 7.445], [-7.955, 3.991, 7.445], [0.009, 3.991, 7.445], [-2.004, 1.978, 7.501], [-2.004, 5.961, 7.501], [-5.986, 5.961, 7.501], [-1.915, 2.065, 5.63], [-1.915, 6.048, 5.63], [-5.898, 6.048, 5.63], [-0.102, 5.91, 5.5], [-4.084, 5.91, 5.5], [-0.102, 1.928, 5.5], [-2.054, 3.88, 5.5], [-6.037, 3.88, 5.5], [1.928, 3.88, 5.5], [-6.42, 9.565, 18.0], [-3.983, 7.963, 18.684], [-9.51, 10.343, 18.0], [-4.449, 11.46, 18.658], [-1.991, 9.956, 17.965], [-7.499, 12.43, 18.656], [-6.94, 10.91, 20.726], [-4.298, 9.657, 20.723], [-1.677, 8.257, 20.603], [-8.993, 8.996, 20.728], [-6.292, 7.665, 20.605], [-3.672, 6.265, 20.722], [-6.64, 9.288, 22.966], [-3.985, 7.961, 22.966], [-9.294, 10.616, 22.966], [-4.648, 11.279, 22.966], [-1.993, 9.952, 22.966], [-7.303, 12.607, 22.966], [-6.971, 10.947, 25.297], [-4.316, 9.62, 25.297], [-1.662, 8.292, 25.297], [-8.963, 8.956, 25.297], [-6.308, 7.629, 25.297], [-3.653, 6.301, 25.297]]}, "notes_on_the_results": {"known_limit": "The size of a negative barrier is unsure. Such a value says only that this method finds no barrier, with r²SCAN+rVV10's Fermi level above even HSE06's bulk conduction edge. Electrons can then enter the ceramic and bend its bands over 1 to 3 nm, so the value depends on the depth at which it's read, which here is the middle of a thin slab. On TiO₂ and titanates, and less so on NaTaO₃ and WO₃, a negative value may come more from the line-up than from bending, as it depends on which atoms place the edge. Which atoms place the edge correctly wasn't established.", "warnings": ["This interface has reacted: the film has pulled 3 O out of place, breaking each one's shortest bond to the ceramic. So these works are not those of an intact interface.", "The ceramic's highest atom, from which the height is taken, is one O that stands 0.65 Å higher than the top of the bare face. It needn't have risen alone."]}, "run_times": ["search of a film's placings with PET-MAD (69 atoms): 72 s on 16 vCPUs (AMD EPYC).", "r²SCAN+rVV10 relaxation of a slab, 5 runs (24 to 69 atoms): 30 to 287 s each on 16 vCPUs (AMD EPYC).", "r²SCAN+rVV10 levels of a slab (69 atoms): 55 s on 16 vCPUs (Intel Xeon)."]}